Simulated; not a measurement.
{"formula": "CeOs2B2", "space_group": "Fddd", "property": "surface energy and work function", "of": {"face": "(0 1 0)", "termination": "B, with CeOs2 at 0.59 Å beneath it as cut"}, "method": {"name": "r²SCAN on a slab", "program": "dft", "known_error": "In our r²SCAN tests on four faces of Fe and Ni, work functions were 0.25 to 1.0 eV too low, and Fe's mean surface energy matched measurement; other magnets' are untested."}, "notes": ["The slab was started in the crystal's magnetic order, and no other was tried at the face.", "Its f electrons can settle in other orbitals than the crystal's, which isn't checked directly. In our tests that moved a metal's surface energy by about 0.1 J/m², and made an oxide's far too high.", "The surface stress is rough: in our test on one face of a metal, it went from 0.8 to 1.9 N/m with the mesh and the thickness.", "The moments are sizes, for each element's outermost atoms, however deep those lie. Each is within a sphere whose radius is about 0.4 of its atom's shortest bond, so a change in that bond at the face changes the value by that alone.", "The slab is bare and stoichiometric. A learned potential (PET-OMat) chose its cut and starting positions, from which r²SCAN relaxed it. A reconstruction may have been missed, and no other thickness was tried.", "The values leave out spin–orbit coupling.", "The remaining notes are on the crystal's structure and ground state.", "r²SCAN leaves the 4f electron of trivalent Ce at the Fermi level, which can make an insulator a metal. A partly filled 4f shell has several states in r²SCAN, and a calculation can end in one that is up to 0.1 eV per atom above the lowest.", "r²SCAN can give a metal moments that are too large, or that the real one lacks, and can choose the wrong order."], "caution": "Some of these results are doubtful; see the notes after them.", "structure": {"origin_choice": 2, "cell": {"a": 6.608, "b": 9.008, "c": 10.028}, "sites": [["Ce", "8a", 0.125, 0.125, 0.125], ["Os", "16g", 0.125, 0.125, 0.4872], ["B", "16f", 0.125, 0.4405, 0.125]], "relaxed_in": "r²SCAN", "starting_structure": "a calculated one from the Materials Project", "slab": {"atoms": 30, "thickness_A": 13.5, "surface_cell": {"a": 6.0, "b": 6.0, "gamma": 113.2}}}, "values": {"surface_energy_J_per_m2": 2.17, "work_function_eV": 3.97, "tensile_surface_stress_averaged_over_directions_N_per_m": 2.9, "outer_atoms_move_out_from_slab_middle_A": {"B": -0.22}, "moment_within_spheres_of_topmost_atoms_μB": {"Ce": 0.98}, "their_moment_within_spheres_in_the_crystal_μB": {"Ce": 0.54}}, "ground_state": {"method": "r²SCAN", "program": "dft", "energy_above_hull_meV_per_atom": 0, "magnetic_order": "ferromagnetic", "kind_of_order_is_decided_in_this_method": false}, "notes_on_the_results": {"notes": ["Those differ slightly, which adds to the error of any difference between the runs, and can by itself fail a check.", "The cut breaks 12.1 Ce–Os (3.01 Å), 12.1 Os–B (2.16 Å), 6.0 Ce–B (2.84 Å), 6.0 Ce–Ce (3.75 Å) and 6.0 Os–Os (2.80 Å) bonds per nm², for the two new faces together.", "The remaining notes are on the crystal's structure and ground state.", "The magnetic order is undecided, since the lowest states are too close to rank with confidence."]}, "run_times": {"this_property": ["The learned potential PET-OMat, first guess at the structure, which DFT may not use (10 atoms): 13 s on 4 vCPUs (AMD EPYC).", "The learned potential PET-OMat, screening and relaxations of candidate slabs, 3 runs (at most 96 atoms): from 45 s (1 face) to 2.8 min (13 faces) on 16 vCPUs, summing to 4.6 min.", "r²SCAN relaxation in a fixed cell, 2 runs (30 atoms, spin-polarised, cell with vacuum): 98 s (49 k-points, 5 steps) and 5.5 min (42 k-points, 7 steps) on 16 vCPUs (Intel Xeon).", "r²SCAN single point, 5 runs (spin-polarised): from 32 s (10 atoms, 1,300 k-points) to 3.7 min (30 atoms, 90 k-points, cell with vacuum) on 16 vCPUs (Intel Xeon), summing to 9.4 min.", "r²SCAN relaxation in a fixed cell (30 atoms, 36 k-points, spin-polarised, cell with vacuum, 6 steps): 27 min on 16 vCPUs (Intel Xeon).", "r²SCAN single point, with its SCF unconverged (30 atoms, 81 k-points, spin-polarised, cell with vacuum): 25 min on 16 vCPUs (Intel Xeon).", "r²SCAN single point (30 atoms, 81 k-points, spin-polarised, cell with vacuum): 44 min on 32 vCPUs (Intel Xeon).", "Together these used 43 vCPU-hours.", "These runs were for 3 cuts of its faces together."]}}